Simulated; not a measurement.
{"formula": "KMgAsO4·6H2O", "space_group": "Pmn2_1", "property": "Seebeck coefficient against doping and temperature", "of": {"carriers": "electrons"}, "method": {"name": "Boltzmann equation at a constant relaxation time, on r²SCAN's bands with spin–orbit coupling and without rVV10", "program": "The DFT code and BoltzTraP2 26.3.1", "known_error": "In our only tests with gaps over 1 eV in r²SCAN, on three oxides and TiCoSb, whose gaps reach 2.2 eV, it fell short of all 14 measured coefficients, typically by a third. Our checks add no k-points between the lines that a note describes, so a value can occasionally be off by several times what they show, above all where many bands cross near an edge, as in a supercell."}, "notes": ["Each mass is that of one parabolic band with as many electrons and the same conductivity or Seebeck coefficient.", "The values without an axis are for grains of all orientations side by side.", "While one sign of carrier conducts, the coefficient depends on how the relaxation time changes with energy, and not on its length. The second set of values has scattering in proportion to the density of states, which in doped crystals missed measurements by more, nearly always falling short, and sometimes had the wrong sign.", "The highest power factor is sought among the dopings of 10¹⁷ to 10²¹ per cm³ that give the coefficient the carriers' own sign, and leave the Fermi level within 0.5 eV of the gap.", "Doping only moves the Fermi level in the static crystal's bands, which is crude at 10²¹ per cm³. Phonon drag and polarons are left out, and whether the crystal can be so doped or so heated isn't calculated.", "The remaining notes are on the crystal's structure and ground state.", "The gap in r²SCAN+rVV10 is typically 20 to 30% too narrow, by our tests."], "structure": {"cell": {"a": 7.19, "b": 6.21, "c": 10.773}, "sites": [["K", "2a", 0, 0.0976, -0.0052], ["Mg", "2a", 0, 0.1382, 0.3254], ["H", "4b", 0.1016, 0.7937, 0.4681], ["H", "4b", 0.1113, 0.4905, 0.1968], ["H", "4b", 0.1812, 0.8937, 0.6961], ["H", "4b", 0.1846, 0.6647, 0.9147], ["H", "4b", 0.1899, 0.2905, 0.5293], ["H", "4b", 0.2446, 0.865, 0.2054], ["As", "2a", 0, 0.501, 0.7235], ["O", "2a", 0, 0.3975, 0.2067], ["O", "2a", 0, 0.505, 0.8803], ["O", "2a", 0, 0.7542, 0.6654], ["O", "2a", 0, 0.8305, 0.4134], ["O", "4b", 0.1928, 0.3741, 0.6712], ["O", "4b", 0.2042, 0.0182, 0.2107], ["O", "4b", 0.2138, 0.2377, 0.4431]], "relaxed_in": "r²SCAN+rVV10", "starting_structure": "a calculated one from the Materials Project"}, "values": {"net_doping_per_cm3": [1e+18, 1e+19, 1e+20, 1e+21], "seebeck_coefficient_microvolt_per_K": {"300 K": [-410, -218, -71, null], "600 K": [-500, -304, -129, null], "900 K": [-554, -357, -172, null]}, "seebeck_coefficient_with_scattering_by_density_of_states_microvolt_per_K": {"300 K": [-365, -177, -47, null], "600 K": [-453, -258, -92, null], "900 K": [-504, -308, -128, null]}, "seebeck_coefficient_by_axis_microvolt_per_K": {"a": {"300 K": [-410, -218, -72, null], "600 K": [-500, -304, -129, null], "900 K": [-554, -357, -172, null]}, "b": {"300 K": [-410, -218, -71, null], "600 K": [-500, -304, -128, null], "900 K": [-553, -356, -171, null]}, "c": {"300 K": [null, null, -71, null], "600 K": [-500, -304, -129, null], "900 K": [-554, -357, -172, null]}}, "conductivity_over_relaxation_time_1e18_per_ohm_m_s": {"300 K": [0.053, 0.53, 5.1, null], "600 K": [0.052, 0.52, 5.0, null], "900 K": [0.05, 0.5, 4.9, null]}, "conductivity_over_relaxation_time_by_axis_1e18_per_ohm_m_s": {"a": {"300 K": [0.054, 0.54, 5.2, null], "600 K": [0.053, 0.53, 5.1, null], "900 K": [0.052, 0.51, 5.0, null]}, "b": {"300 K": [0.052, 0.51, 5.0, null], "600 K": [0.05, 0.5, 4.9, null], "900 K": [0.049, 0.49, 4.8, null]}, "c": {"300 K": [null, null, 5.1, null], "600 K": [0.052, 0.52, 5.1, null], "900 K": [0.051, 0.51, 5.0, null]}}, "fermi_level_above_the_conduction_band_bottom_eV": {"300 K": [-0.06, 0.01, 0.14, null], "600 K": [-0.17, -0.05, 0.13, null], "900 K": [-0.3, -0.12, 0.1, null]}, "conductivity_mass_in_electron_masses": {"300 K": [0.53, 0.53, 0.55, null], "600 K": [0.54, 0.55, 0.56, null], "900 K": [0.56, 0.56, 0.57, null]}, "seebeck_mass_in_electron_masses": {"300 K": [0.52, 0.52, 0.53, null], "600 K": [0.53, 0.53, 0.53, null], "900 K": [0.53, 0.53, 0.54, null]}, "highest_power_factor_over_relaxation_time_1e10_W_per_m_K2_s": {"300 K": 3.0, "600 K": 8.3, "900 K": 15}, "doping_at_that_power_factor_per_cm3": {"300 K": 3e+19, "600 K": 9e+19, "900 K": 2e+20}, "seebeck_coefficient_at_that_power_factor_microvolt_per_K": {"300 K": -135, "600 K": -134, "900 K": -135}, "gap_of_these_bands_eV": 4.78}, "ground_state": {"method": "r²SCAN+rVV10", "program": "dft", "energy_above_hull_meV_per_atom": 22, "magnetic_order": "none"}, "notes_on_the_results": {"notes": ["The bands have a gap of 4.78 eV, against a gap of 4.78 eV without spin–orbit coupling.", "Within 0.3 eV of their bottom, the conduction bands have minima at Γ (one valley).", "The sums count the calculated bands' states within 1.2 eV of the band edges, with BoltzTraP2's limit on the Fermi function's argument (fd._FD_XMAX) set to 60. For the second set, our script finds the mean squared velocity at each energy in bins of 0.005 meV, on up to eight randomly shifted k-meshes.", "BoltzTraP2 interpolated the bands from 205 k-points that symmetry leaves distinct, and misses further points near the edges by about 1 meV. The crystal's lattice planes lie up to 10.8 Å apart, so each k-point near a band edge was put on a line of 12 across the zone, at right angles to those planes. As a check, the sums were repeated with lines of half as many, and with a Fourier series that is smoother from one line to the next, each time with other random shifts. That changes the given tables of Seebeck coefficients and conductivities by 5% or less, with a coefficient's size taken as at least 86 μV/K and at most 500. Any that it changes by over 5%, or doesn't give, is null, as is an axis's coefficient wherever its conductivity is. So is any mass or power factor that rests on one, or itself changes by over 10%, or whose best doping isn't settled.", "A Seebeck coefficient is also null where the Fermi level would lie over 0.5 eV beyond the gap, which wasn't calculated."]}, "run_times": {"this_property": ["r²SCAN single point (50 atoms, 24 k-points): 24 s on 4 vCPUs (AMD EPYC).", "r²SCAN single point (50 atoms, 90 k-points): 22 s on 16 vCPUs (AMD EPYC).", "r²SCAN single point with band energies, 2 runs (50 atoms, 24 k-points): 15 s (bands at 14 k-points) and 29 s (bands at 58 k-points) on 16 vCPUs (AMD EPYC).", "r²SCAN+SOC single point with band energies, 3 runs (50 atoms, 24 k-points): from 53 s (bands at 24 k-points) to 1.8 min (bands at 72 k-points) on 16 vCPUs (Intel Xeon), summing to 3.9 min.", "r²SCAN+SOC single point with band energies (50 atoms, 24 k-points, bands at 124 k-points): 3.8 min on 16 vCPUs (Intel Xeon).", "BoltzTraP2, band interpolation and Boltzmann transport, 3 runs (50 atoms, 42 bands): from 36 s (205 irreducible k-points) to 38 s (147 irreducible k-points) on 4 vCPUs (AMD EPYC), summing to 1.9 min.", "BoltzTraP2, band interpolation and search for valleys (50 atoms, 42 bands, 87 irreducible k-points): 3 s on 4 vCPUs (AMD EPYC).", "Together these used 2.5 vCPU-hours."]}}